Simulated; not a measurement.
{"series": "Core levels of the products of the adsorption of oxidants on amorphous Si₂N₂O with 1.7 NH₂, 3.4 OH and 3.4 NH per nm²", "what_changes": "the oxidant", "about": "These values are gathered from the members' own records, and the series may have further members that aren't given here. A pair of members is compared in the methods that have both. The methods disagree on it if two put it in opposite orders, each by more than any stated margin, and it's otherwise too close to tell if one is within that margin. Signs are counted likewise. A percentage is null where the mean size is within the margin. Agreement between methods doesn't show that they're right.", "quantities": [{"quantity": "O 1s binding energy from the clean face's vacuum level, in eV", "methods_and_checks": ["Plane-wave PAW DFT in VASP 6.6.1, as the difference of total energies with and without a core hole, corrected on a surface for the hole's periodic images. Each functional takes the same structure, which r²SCAN+rVV10 in our DFT code relaxed, mostly from a learned potential's proposal. Each element's binding energies are tied to one measured line, so the functionals' agreement on their size shows little, and it's their changes between members that test them. The runs have a frozen core, and on our test molecules r²SCAN's 2p shifts of Al, Si, P and S were on average 6 to 7% larger than all-electron PySCF's, by up to 0.6 eV, and some metals' were off by as large a share or more. A small shift whose initial- and final-state parts nearly cancel can be off by a larger one. A member with unlike atoms of an element gives the sort that its note names. Unless the quantity names an element, that atom can be of another element from one member to the next, as the one that binds comes first. Outside metals each face has its own zero, its vacuum level, so a change of binding energy between faces includes that of their potentials, and spectra wouldn't show it as it stands. Members can differ in their site and coverage, and their own records have the known errors."], "members": [{"member": "O2", "note": "1s of O, bonded to N of the surface; its own record has a doubt; its sort is unchecked against measurements. Its energy was slow to settle, probably as electrons drifted into a level that the hole pulls down, so every functional's value may include some or all of that transfer. Its values, but for PBEsol's, are from a second start, which stops sooner, with less transfer of electrons, and where a transfer is real the first may be the better.", "HSE06": 538.31, "PBEsol": 537.87}, {"member": "O3", "note": "1s of O in O2, bonded to O, and to Si of the surface; its sort is unchecked against measurements", "r²SCAN": 538.03, "HSE06": 537.94, "PBEsol": 538.17}]}, {"quantity": "shift from the substrate's own line, of a surface atom that the species has changed, in eV", "methods_and_checks": ["Plane-wave PAW DFT in VASP 6.6.1, as the difference of total energies with and without a core hole, corrected on a surface for the hole's periodic images. Each functional takes the same structure, which r²SCAN+rVV10 in our DFT code relaxed, mostly from a learned potential's proposal. Each element's binding energies are tied to one measured line, so the functionals' agreement on their size shows little, and it's their changes between members that test them. The runs have a frozen core, and on our test molecules r²SCAN's 2p shifts of Al, Si, P and S were on average 6 to 7% larger than all-electron PySCF's, by up to 0.6 eV, and some metals' were off by as large a share or more. A small shift whose initial- and final-state parts nearly cancel can be off by a larger one. A member with unlike atoms of an element gives the sort that its note names. Unless the quantity names an element, that atom can be of another element from one member to the next, as the one that binds comes first. Outside metals each face has its own zero, its vacuum level, so a change of binding energy between faces includes that of their potentials, and spectra wouldn't show it as it stands. Members can differ in their site and coverage, and their own records have the known errors."], "members": [{"member": "O2", "note": "1s of surface N bonded to 2 Si, and to O of the species; its own record has a doubt; its sort is unchecked against measurements. Its energy was slow to settle, probably as electrons drifted into a level that the hole pulls down, so every functional's value may include some or all of that transfer.", "r²SCAN": 2.06, "HSE06": 2.09, "PBEsol": 2.03}, {"member": "O3", "note": "2p3/2 of surface Si bonded to 2 O and N, and to O of the species; its sort is unchecked against measurements", "r²SCAN": 0.66, "HSE06": 0.64, "PBEsol": 0.65}], "agreement": {"margin": 0.1, "all methods": {"on_each_member's_sign": {"agree": 2, "disagree": 0}, "on_each_pair's_order": {"agree": 1, "disagree": 0}}, "HSE06 against r²SCAN": {"on_each_member's_sign": {"agree": 2, "disagree": 0}, "on_each_pair's_order": {"agree": 1, "disagree": 0}, "mean_difference": 0.005, "mean_absolute_difference_as_percent_of_the_mean_size": 1.8, "mean_absolute_difference_in_changes_between_members_as_percent_of_their_mean_size": 3.6}, "PBEsol against r²SCAN": {"on_each_member's_sign": {"agree": 2, "disagree": 0}, "on_each_pair's_order": {"agree": 1, "disagree": 0}, "mean_difference": -0.02, "mean_absolute_difference_as_percent_of_the_mean_size": 1.5, "mean_absolute_difference_in_changes_between_members_as_percent_of_their_mean_size": 1.4}}}]}